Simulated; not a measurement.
{"material": "amorphous SiO₂/largely crystalline HfO₂ with an oxide layer of 50% Lu and 50% P", "family": "dipole layers between amorphous silica and largely crystalline hafnia", "design": {"dopant": "P", "codopant": "Lu", "share": 50}, "added_cations_1e14_per_cm2": {"Lu": 3.63, "P": 3.63}, "method": "Learned potentials made this structure. NEP89 quenched the two films, and PET-MAD relaxed them, and then, with every mass set to 25 u, melted the middle of the stack at 5000 K, held it at 3200 K for 4.5 ps, cooled it to 1400 K in 9 ps and then to 100 K, and relaxed it. r²SCAN at 500 eV (PAW, Γ point, dipole correction) then relaxed it for up to 12 steps, towards 0.12 eV/Å. Atoms tagged 0 stayed where the potentials put them, and those tagged 2 moved as one body. The undoped stacks' and crystalline oxides' values were calculated beforehand in the DFT code, with the same PAW files. A threshold shift is the vacuum step of a blank, which is the same stack with a layer of HfO₂, less this stack's. In trials with P alone, no chain of bonds joined the silica to the hafnia in 3 of 16 cells. The shift of such a cell is that of two separate faces with the oxide between them, and not of a bonded gate stack.", "check_against_measurements": "This method missed its check: for six elements, differences between mean shifts were 0.32 V off, where 0.25 was allowed and predicting no change gives 0.44. That supports a large change's direction, and not its size. The other quantities are unchecked. No measured shift was compared for Lu. No measured shift was compared for P.", "limits": "There is no silicon channel, gate metal or fixed charge, and the layer was put at the interface by hand. The potentials have no explicit long-range electrostatics. PET-MAD's energies favour large dipoles more than r²SCAN's do, so it probably exaggerates differences between layers. The slab's free faces can set its gap. The melt's height is fixed by an assumed volume for each oxide, which the added thickness mostly repeats.", "note": "This is one small glass. Its step scatters from glass to glass by 0.6 to 1.2 V, depending on the layer, so only the mean of many is a prediction. A state's shares are as the DFT code divides it among the atoms, and another division would give other shares.", "zero_of_the_shifts": "The blank only adds HfO₂ to HfO₂, which should shift nothing, yet its vacuum step lies 0.26 ± 0.05 V from that of the stack with no layer, for an unknown cause. So the zero of these shifts is unsure by about that much, and those from the blank were mostly more negative than the measured ones.", "threshold_shift_of_all_cells_V": {"mean": -0.295, "standard_error": 0.094, "cells": 126, "mean_from_the_stack_with_no_layer": -0.034}, "r2SCAN": {"vacuum_step_hafnia_less_silica_eV": -1.515, "slab_gap_eV": 4.177, "highest_filled_state_shares": {"O": 0.91, "Si": 0.03, "Hf": 0.0, "P": 0.0, "Lu": 0.06}, "lowest_empty_state_shares": {"O": 0.4, "Si": 0.0, "Hf": 0.6, "P": 0.0, "Lu": 0.0}, "threshold_shift_V": -0.004, "largest_force_left_eV_per_angstrom": 0.107, "dopants": {"Lu": {"effective_coordination_number": 4.86, "oxygen_bond_angstrom": 2.181, "share_of_its_oxygens_on_Si": 0.53, "share_of_its_oxygens_on_Hf": 0.2}, "P": {"effective_coordination_number": 3.95, "oxygen_bond_angstrom": 1.534, "share_of_its_oxygens_on_Si": 0.07, "share_of_its_oxygens_on_Hf": 0.67}}, "Si_O_Si_bridges": 44, "oxygens_on_one_Si": 8, "O_O_bonds": 0}, "structure_from_the_learned_potentials": {"cell_angstrom": [10.5, 10.5, 30.0], "elements": "O Si O Si O O O Si O O Si Si O O Si Si O Si O Si O O O O O O Si O O Si Si O Si O O O O O O O O O Si O Si Si Si Si O O O O O O O O Si Si O O O O Si Si O O Si O O O O Si O O Hf O Hf O O O O O O O Hf Hf O Hf O O O O O O O O O O O Hf O Hf O O O Hf Hf O Hf O Hf O O O O Hf O O O O O Hf Hf Hf O Hf O Hf O O O O O Hf Hf O Hf Hf Hf O Hf O Hf O O O O O O O P P Lu O O Lu O P Lu P O Lu O O O O O O", "tags": "100110101110011100010110001110011100100000011001011110001000101100111110121121111111111222122111222222212111222122212121222111112221211222211122111111111111111111111111", "positions_angstrom": [[6.011, 1.729, 12.41], [8.084, 5.656, 6.722], [2.458, 1.23, 7.918], [2.315, 1.524, 11.152], [3.876, 5.792, 9.99], [4.621, 7.228, 5.627], [2.539, 2.72, 10.015], [8.967, 0.831, 7.306], [4.015, 6.879, 12.308], [5.664, 7.799, 10.337], [1.39, 3.718, 12.897], [7.81, 8.662, 6.924], [7.625, 8.585, 8.557], [8.317, 6.839, 10.653], [3.608, 5.437, 11.57], [6.477, 9.027, 9.631], [8.011, 5.58, 8.35], [2.859, 3.557, 5.889], [8.404, 7.239, 6.395], [8.28, 6.881, 12.27], [5.014, 1.647, 7.365], [9.279, 7.959, 12.853], [10.341, 3.424, 12.489], [6.356, 9.006, 6.292], [0.539, 3.223, 8.087], [4.599, 8.04, 8.09], [6.924, 2.21, 11.176], [9.367, 4.489, 10.335], [6.715, 7.046, 12.698], [5.016, 5.669, 6.041], [3.93, 6.607, 8.517], [7.133, 9.664, 10.983], [1.271, 7.393, 9.437], [2.109, 4.958, 12.141], [9.648, 1.973, 6.358], [4.716, 5.544, 7.619], [0.977, 0.825, 10.578], [10.43, 6.488, 9.074], [6.643, 5.344, 5.957], [5.637, 10.237, 8.88], [2.336, 6.854, 8.274], [2.965, 3.714, 7.501], [6.07, 1.26, 8.512], [8.308, 1.411, 10.926], [5.415, 7.688, 11.957], [10.417, 3.417, 6.568], [4.815, 8.59, 6.561], [9.562, 9.246, 13.798], [9.85, 0.458, 8.601], [9.673, 9.595, 10.802], [8.721, 10.468, 13.063], [2.162, 2.344, 12.565], [1.778, 7.465, 10.958], [3.967, 4.629, 5.294], [7.546, 1.38, 7.865], [0.984, 8.976, 9.166], [8.478, 10.4, 11.479], [3.644, 0.997, 6.776], [3.87, 9.921, 6.346], [9.304, 4.615, 6.337], [7.524, 3.579, 11.886], [1.226, 3.705, 5.586], [9.036, 5.881, 9.56], [9.063, 4.189, 11.883], [8.76, 9.914, 6.519], [3.258, 1.998, 5.53], [0.185, 10.219, 9.723], [3.273, 0.311, 11.581], [6.072, 2.254, 9.806], [8.861, 5.482, 12.817], [0.655, 9.489, 13.886], [2.073, 2.758, 8.453], [1.036, 3.837, 17.087], [3.1, 9.148, 22.884], [1.158, 3.694, 19.26], [8.189, 0.008, 20.607], [1.348, 8.034, 23.17], [1.412, 2.725, 21.021], [4.564, 5.424, 20.453], [4.643, 4.399, 12.223], [1.303, 7.752, 21.137], [8.43, 3.986, 17.241], [3.148, 2.893, 19.064], [6.428, 2.321, 18.825], [3.074, 1.372, 20.596], [3.07, 6.895, 20.529], [1.569, 0.194, 20.591], [10.099, 0.121, 24.272], [8.347, 4.219, 24.698], [4.846, 4.218, 24.706], [4.736, 0.155, 20.048], [8.35, 1.413, 24.647], [1.351, 9.473, 24.696], [1.722, 5.459, 19.961], [8.356, 7.305, 20.913], [6.91, 4.815, 19.741], [10.098, 9.149, 22.883], [8.347, 9.471, 24.698], [4.848, 6.662, 24.649], [3.1, 5.368, 24.274], [10.095, 1.372, 22.688], [3.1, 0.118, 24.275], [1.345, 6.663, 24.641], [10.075, 2.232, 19.091], [1.344, 1.414, 24.645], [10.106, 0.759, 20.49], [6.457, 6.597, 20.604], [9.82, 4.734, 19.796], [6.599, 0.119, 24.275], [3.101, 3.899, 22.884], [8.347, 2.783, 23.172], [8.156, 2.551, 21.011], [6.594, 3.9, 22.885], [3.1, 1.372, 22.692], [4.849, 9.47, 24.702], [4.563, 9.26, 18.482], [6.593, 6.622, 22.693], [3.888, 0.13, 17.186], [6.596, 9.15, 22.882], [6.118, 10.129, 15.238], [10.098, 6.621, 22.688], [8.347, 8.034, 23.172], [6.597, 5.368, 24.276], [10.259, 6.584, 20.518], [4.928, 2.613, 21.042], [7.237, 8.718, 16.324], [4.999, 2.107, 15.019], [6.598, 1.094, 20.583], [1.351, 4.221, 24.698], [3.1, 6.622, 22.691], [4.852, 1.413, 24.651], [4.915, 7.88, 21.085], [8.35, 6.66, 24.642], [5.73, 1.025, 16.576], [4.989, 3.863, 19.352], [10.099, 3.897, 22.883], [4.848, 8.032, 23.173], [1.35, 2.783, 23.171], [10.099, 5.369, 24.271], [3.119, 8.072, 18.989], [8.356, 3.489, 19.235], [6.423, 9.969, 17.78], [4.847, 2.782, 23.175], [6.597, 1.374, 22.691], [10.483, 7.376, 18.726], [8.747, 8.99, 15.145], [7.56, 3.877, 14.864], [4.953, 9.088, 12.494], [6.858, 6.66, 16.441], [0.583, 8.976, 16.908], [0.831, 3.096, 15.785], [8.293, 3.167, 15.971], [2.573, 8.894, 12.436], [10.241, 9.85, 19.073], [4.755, 7.794, 16.775], [4.833, 0.32, 13.588], [6.015, 7.327, 18.721], [5.608, 6.634, 17.344], [1.867, 10.16, 15.752], [10.138, 8.72, 18.067], [9.788, 2.923, 15.444], [5.848, 3.505, 13.634], [3.206, 9.727, 14.311], [7.681, 1.809, 16.282], [1.386, 3.92, 14.562], [8.669, 8.573, 17.682], [1.423, 1.72, 15.773], [5.027, 5.246, 17.601]]}, "structure_after_r2SCAN": {"cell_angstrom": [10.5, 10.5, 30.0], "elements": "O Si O Si O O O Si O O Si Si O O Si Si O Si O Si O O O O O O Si O O Si Si O Si O O O O O O O O O Si O Si Si Si Si O O O O O O O O Si Si O O O O Si Si O O Si O O O O Si O O Hf O Hf O O O O O O O Hf Hf O Hf O O O O O O O O O O O Hf O Hf O O O Hf Hf O Hf O Hf O O O O Hf O O O O O Hf Hf Hf O Hf O Hf O O O O O Hf Hf O Hf Hf Hf O Hf O Hf O O O O O O O P P Lu O O Lu O P Lu P O Lu O O O O O O", "tags": "100110101110011100010110001110011100100000011001011110001000101100111110121121111111111222122111222222212111222122212121222111112221211222211122111111111111111111111111", "positions_angstrom": [[5.996, 1.783, 12.377], [8.084, 5.656, 6.722], [2.458, 1.23, 7.918], [2.281, 1.544, 11.159], [3.86, 5.81, 9.98], [4.621, 7.228, 5.627], [2.51, 2.727, 10.019], [8.967, 0.831, 7.306], [3.964, 6.879, 12.315], [5.62, 7.837, 10.352], [1.304, 3.742, 12.863], [7.81, 8.662, 6.924], [7.625, 8.585, 8.557], [8.286, 6.855, 10.633], [3.509, 5.475, 11.54], [6.476, 9.034, 9.638], [8.011, 5.58, 8.35], [2.859, 3.557, 5.889], [8.404, 7.239, 6.395], [8.231, 6.896, 12.249], [5.014, 1.647, 7.365], [9.186, 8.007, 12.836], [10.264, 3.402, 12.466], [6.356, 9.006, 6.292], [0.539, 3.223, 8.087], [4.599, 8.04, 8.09], [6.908, 2.247, 11.141], [9.362, 4.503, 10.316], [6.658, 7.012, 12.675], [5.016, 5.669, 6.041], [3.93, 6.607, 8.517], [7.119, 9.681, 10.991], [1.268, 7.392, 9.426], [2.006, 4.982, 12.094], [9.648, 1.973, 6.358], [4.716, 5.544, 7.619], [0.962, 0.797, 10.611], [10.43, 6.488, 9.074], [6.643, 5.344, 5.957], [5.637, 10.237, 8.88], [2.336, 6.854, 8.274], [2.965, 3.714, 7.501], [6.07, 1.26, 8.512], [8.284, 1.441, 10.886], [5.36, 7.701, 11.97], [10.417, 3.417, 6.568], [4.815, 8.59, 6.561], [9.483, 9.282, 13.793], [9.85, 0.458, 8.601], [9.639, 9.599, 10.78], [8.74, 10.546, 13.032], [2.089, 2.366, 12.564], [1.783, 7.454, 10.945], [3.967, 4.629, 5.294], [7.546, 1.38, 7.865], [0.984, 8.976, 9.166], [8.464, 10.436, 11.458], [3.644, 0.997, 6.776], [3.87, 9.921, 6.346], [9.304, 4.615, 6.337], [7.476, 3.639, 11.826], [1.226, 3.705, 5.586], [9.029, 5.897, 9.557], [9.024, 4.217, 11.856], [8.76, 9.914, 6.519], [3.258, 1.998, 5.53], [0.174, 10.211, 9.722], [3.271, 0.356, 11.585], [6.047, 2.278, 9.78], [8.86, 5.512, 12.789], [0.578, 9.476, 13.908], [2.073, 2.758, 8.453], [0.849, 4.033, 17.008], [2.84, 9.429, 22.777], [0.903, 3.975, 19.161], [7.952, 0.293, 20.516], [1.088, 8.315, 23.063], [1.148, 3.006, 20.921], [4.312, 5.705, 20.355], [4.509, 4.385, 12.149], [1.05, 8.03, 21.04], [8.274, 4.265, 17.154], [2.895, 3.172, 18.98], [6.181, 2.598, 18.724], [2.824, 1.655, 20.492], [2.802, 7.173, 20.417], [1.322, 0.482, 20.513], [9.838, 0.402, 24.166], [8.087, 4.499, 24.592], [4.586, 4.499, 24.599], [4.487, 0.436, 19.98], [8.089, 1.693, 24.54], [1.09, 9.753, 24.589], [1.459, 5.748, 19.842], [8.094, 7.588, 20.815], [6.656, 5.09, 19.653], [9.837, 9.429, 22.776], [8.086, 9.751, 24.591], [4.587, 6.942, 24.542], [2.839, 5.649, 24.168], [9.835, 1.652, 22.581], [2.84, 0.398, 24.168], [1.085, 6.943, 24.534], [9.825, 2.528, 18.999], [1.084, 1.695, 24.538], [9.864, 1.063, 20.392], [6.206, 6.871, 20.497], [9.563, 5.013, 19.708], [6.338, 0.4, 24.168], [2.84, 4.179, 22.777], [8.086, 3.064, 23.066], [7.902, 2.831, 20.911], [6.334, 4.18, 22.778], [2.84, 1.652, 22.586], [4.588, 9.75, 24.595], [4.366, 9.491, 18.461], [6.332, 6.903, 22.586], [3.683, 0.344, 17.135], [6.335, 9.431, 22.776], [6.008, 10.347, 15.194], [9.837, 6.901, 22.581], [8.086, 8.315, 23.065], [6.336, 5.648, 24.17], [10.003, 6.855, 20.427], [4.676, 2.9, 20.944], [7.044, 8.919, 16.261], [4.826, 2.246, 14.919], [6.358, 1.372, 20.481], [1.09, 4.501, 24.591], [2.839, 6.902, 22.584], [4.591, 1.693, 24.544], [4.663, 8.177, 20.954], [8.089, 6.94, 24.535], [5.548, 1.244, 16.521], [4.732, 4.138, 19.258], [9.839, 4.177, 22.776], [4.588, 8.312, 23.067], [1.089, 3.063, 23.064], [9.839, 5.649, 24.165], [2.856, 8.346, 18.876], [8.106, 3.774, 19.137], [6.199, 10.205, 17.732], [4.587, 3.062, 23.068], [6.336, 1.654, 22.584], [10.246, 7.701, 18.682], [8.563, 9.04, 15.079], [7.42, 4.117, 14.792], [4.909, 9.084, 12.562], [6.584, 6.876, 16.338], [0.337, 9.203, 16.806], [0.654, 3.24, 15.736], [8.129, 3.409, 15.91], [2.496, 8.925, 12.467], [10.032, 10.216, 18.919], [4.468, 8.035, 16.679], [4.735, 0.422, 13.503], [5.768, 7.589, 18.604], [5.331, 6.891, 17.231], [1.798, 10.309, 15.761], [9.912, 9.028, 17.986], [9.613, 3.116, 15.382], [5.761, 3.591, 13.553], [3.098, 9.881, 14.274], [7.486, 2.071, 16.248], [1.27, 4.014, 14.513], [8.433, 8.871, 17.648], [1.206, 1.849, 15.778], [4.752, 5.508, 17.52]]}, "run_times": ["melt and quench of 2 cells with the learned potential PET-MAD, 64 runs (168 atoms): 2,691 to 5,800 s each on 4 vCPUs (AMD EPYC, Intel Xeon).", "r²SCAN relaxation, 128 runs (168 atoms): 142 to 1,393 s each on 16 vCPUs (AMD EPYC, Intel Xeon).", "HSE06 single point, 4 runs (168 atoms): 432 to 876 s each on 16 vCPUs (AMD EPYC, Intel Xeon)."]}